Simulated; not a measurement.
{"formula": "InAs", "space_group": "F-43m", "property": "sound speeds, the Debye temperature, and rough estimates of the thermal conductivity", "method": {"name": "Christoffel's equation for sound, starting from the crystal as relaxed in rev-vdW-DF2", "program": "VASP 6.6.1", "run_in": "rev-vdW-DF2", "by_quantity": ["Debye temperature, longitudinal speed of sound, transverse speed of sound: rev-vdW-DF2, from the elastic constants"], "in_general": "The elastic constants, from strained cells in the ground state's own method, give the speeds and the Debye temperature. Cahill's model gives the conductivity of a glass, and Slack's formula a rough one for the crystal, with no scattering calculated and the anharmonicity guessed from Poisson's ratio. In our test on 51 measured crystals, with r²SCAN's elastic constants, Slack's was typically off by a factor of 2.6, either way. The ground state's own program gives the stresses. Our own scripts fit the elastic constants to them, and apply the published formulas."}, "structure": {"cell": {"a": 6.144}, "sites": [["In", "4a", 0, 0, 0], ["As", "4c", 0.25, 0.25, 0.25]], "relaxed_in": "rev-vdW-DF2", "starting_structure": "a measured one from the Crystallography Open Database"}, "values": {"longitudinal_sound_speed_of_a_polycrystal_in_km/s": 3.93, "shear_sound_speed_of_a_polycrystal_in_km/s": 2.14, "Debye_mean_of_the_sound_speeds_in_km/s": 2.37, "highest_sound_speed_in_any_direction_in_km/s": 4.19, "lowest_sound_speed_in_any_direction_in_km/s": 1.72, "acoustic_impedance_of_a_polycrystal_in_MRayl": 21.4, "Debye_temperature_from_the_elastic_constants_in_K": 230, "least_lattice_thermal_conductivity_at_300_K_by_Cahill's_model_in_W/(m_K)": 0.46, "lattice_thermal_conductivity_at_300_K_by_Slack's_formula_in_W/(m_K)": null}, "notes_on_the_results": {"notes": ["Sound, from the elastic constants by VASP's rev-vdW-DF2: in a polycrystal 3.93 km/s lengthwise and 2.14 in shear, from a bulk modulus of 50.8 GPa, a shear modulus of 25.0 GPa and a density of 5.43 g/cm³. Its acoustic impedance is 21.4 MRayl.", "The three waves' speeds in km/s are 3.65, 2.48 and 2.48 along a. Over all directions they range from 1.72 to 4.19.", "Debye temperature: 230 K, from a mean speed of 2.37 km/s, which is over the single crystal's directions and weights the slowest waves most.", "Cahill's model gives 0.46 W/(m K) at 300 K for the conductivity that its lattice would have as a glass, which is roughly the least that it could have.", "In rev-vdW-DF2 it is a metal, whose electrons carry and scatter heat, so Slack's estimate is left out."]}, "run_times": {"this_calculation": ["The learned potential PET-OMat, finite-difference Hessian to precondition DFT's relaxation, 2 runs (2 atoms): 8 to 9 s each on 4 vCPUs (AMD EPYC).", "VASP, rev-vdW-DF2 relaxation in a fixed cell for the elastic constants, 2 runs (2 atoms, 19×19×19 k-mesh, 3 steps): 8.3 to 8.4 min each on 16 vCPUs (AMD EPYC).", "Together these used 4.5 vCPU-hours."]}}